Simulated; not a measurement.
{"formula": "Bi2In4S9", "space_group": "P-3c1", "property": "refractive index and optical absorption", "method": {"name": "r²SCAN with spin–orbit coupling, by independent particles, with the shift that would give HSE06's gap without the coupling, and without excitons, local fields or phonons", "program": "dft", "known_error": "In our tests it missed 15 measured gaps of compounds of Tl, Pb or Bi by 0.4 eV on average, mostly too low, and eight refractive indices were 4% too high."}, "notes": ["Each transition is smeared by 0.1 eV, which limits how well an onset is placed.", "The remaining notes are on the crystal's structure and ground state.", "Without spin–orbit coupling, the gap in r²SCAN of a compound of Pb, Bi or Po can be far wider than the real one, as it is in PbTe and Bi₂Te₃.", "With spin–orbit coupling a gap in r²SCAN is usually too narrow, so it needn't be nearer the real one than the gap without."], "caution": "Some of these results are doubtful; see the notes after them.", "values": {"refractive_index_at_long_wavelengths": 3.04, "electronic_permittivity": 9.23, "refractive_index_at_589_nm": 3.85, "refractive_index_at_589_nm_by_polarisation": {"across c": 3.82, "along c": 3.93}, "birefringence_at_long_wavelengths": 0.051, "birefringence_at_589_nm": 0.112, "abbe_number": null, "onset_of_direct_absorption_at_1_per_μm_eV": 2.02, "onset_above_band_gap_eV": 0.29, "onset_of_direct_absorption_at_10_per_μm_eV": 2.21, "direct_absorption_at_589_nm_per_μm": 3.7, "efficiency_of_an_ideal_solar_cell_0.5_μm_thick_by_direct_absorption_percent": 18.7}, "structure": {"cell": {"a": 6.765, "c": 18.208}, "sites": [["Bi", "4c", 0, 0, 0.146], ["In", "4d", "1/3", "2/3", 0.0199], ["In", "4d", "1/3", "2/3", 0.3154], ["S", "6f", 0.32, 0, 0.25], ["S", "12g", 0.0343, 0.3829, 0.919]], "relaxed_in": "r²SCAN", "starting_structure": "a calculated one from the Alexandria database"}, "ground_state": {"method": "r²SCAN", "program": "dft", "energy_above_hull_meV_per_atom": 54, "magnetic_order": "none"}, "notes_on_the_results": {"notes": ["Every transition is moved up by 0.42 eV, which without the coupling would make the least direct gap 2.21 eV, as in HSE06. The coupling narrows r²SCAN's least direct gap by 0.23 eV, to 1.56 eV, which the shift makes 1.98 eV. It narrows r²SCAN's band gap by 0.22 eV, and the same change turns the 1.95 eV in HSE06 into 1.73 eV.", "The absorption at 589 nm is rough: near that height above the edge, a sum on this k-mesh without the coupling is up to 30% off the converged absorption. The absorption that is given below without the coupling is the converged one.", "The polarisations' onsets lie close together: their spread, from where one reaches 1 per μm to where all do, is 0.03 eV.", "Up to 9 eV, the mean ε₂, smoothed by 0.1 eV, has peaks of 12 at 3.6 eV, 12 at 4.5 eV and 7.0 at 7.0 eV.", "Light of 589 nm lies above the direct gap, so the index there is the real part of a complex one, which we haven't tested and which can change fast with the wavelength. The mean index rises by 0.2421 from 656 to 486 nm, for an Abbe number of 11.8, which doesn't count, since the crystal absorbs at or near those wavelengths.", "Sunlight (AM1.5G) offers 21.6 mA/cm² above the band gap of 1.73 eV, of which a film 500 nm thick on a mirror, with no reflection at its front, absorbs 14.3 by direct transitions. With only the radiative loss of a perfect absorber with that gap, a film's efficiency would be 18.7%.", "Without the coupling, by the same functional and shift, absorption would reach 1 per μm at 2.23 eV, which is 0.28 eV above its band gap of 1.95 eV; the index at 589 nm would be 3.40; a film's efficiency would be 15.1%.", "The remaining notes are on the crystal's structure and ground state.", "Another structure of this formula, a measured one (COD 2107395) in space group P2_1/m, lies 48 meV per atom below the crystal.", "The ground state's band edges weren't searched for again with spin–orbit coupling, so its gap with that may be too wide."]}, "run_times": {"this_property": ["r²SCAN single point (30 atoms, 36 k-points): 20 s on 4 vCPUs (AMD EPYC).", "HSE06 single point with band energies (30 atoms, 36 k-points, bands at 5 k-points): 77 s on 32 vCPUs (AMD EPYC).", "r²SCAN+SOC single point with band energies (30 atoms, 36 k-points, with a search for the band edges over many further k-points): 34 s on 16 vCPUs (AMD EPYC).", "r²SCAN+SOC single point with independent-particle optics (30 atoms, 36 k-points, 972-point k-mesh for the optics, 536 bands): 16 min on 16 vCPUs (AMD EPYC).", "r²SCAN single point with independent-particle optics (30 atoms, 36 k-points, 972-point k-mesh for the optics, 268 bands): 2.1 min on 16 vCPUs (AMD EPYC).", "r²SCAN single point with independent-particle optics (30 atoms, 36 k-points, 268 bands, k·p interpolation between the k-points): 2.3 min on 4 vCPUs (AMD EPYC).", "Together these used 5.8 vCPU-hours."]}}